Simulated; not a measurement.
{"formula": "Bi2Mo3O12", "space_group": "P2_1/c", "property": "relaxed structure and ground state", "method": {"name": "optB88-vdW", "program": "VASP 6.6.1", "in_general": "The crystal is relaxed with density functional theory in VASP, a plane-wave PAW code, using optB88-vdW, a nonlocal van der Waals functional, with spin. DFT starts from a learned potential's guess (PET-MAD or PET-OMat) where that lies near the starting structure, and from the starting structure too where the guess goes far. A few collinear magnetic orders are tried wherever a moment survives, and the relaxation keeps the starting symmetry unless such an order lowers it. All this is at 0 K, for perfectly ordered crystals, without zero-point energy, spin–orbit coupling or a Hubbard U. VASP gives the energies, forces and stresses, and our own optimiser moves the atoms and the cell, with the stress corrected for the finite cutoff.", "caveats": ["Spin–orbit coupling, which is left out, may narrow this gap. In our tests on 266 insulators with bismuth, pooled over methods from PBE and r²SCAN to hybrids and G₀W₀, it took 0.45 eV off the gap in the median, and up to 1.7."]}, "values": {"volume_Å3_per_atom": 14.17, "density_g_per_cm3": 6.19, "formation_energy_eV_per_atom": -1.989, "band_gap_eV": 2.48, "least_direct_gap_eV": 2.53, "magnetic_order": "none"}, "structure": {"cell": {"a": 7.751, "b": 11.501, "c": 11.879, "beta": 114.48}, "sites": [["Bi", "4e", 0.0942, 0.1299, 0.4243], ["Bi", "4e", 0.2613, 0.6323, 0.76], ["Mo", "4e", 0.0496, 0.6158, 0.4193], ["Mo", "4e", 0.2597, 0.1318, 0.7938], ["Mo", "4e", 0.4241, 0.6493, 0.1074], ["O", "4e", 0.0481, 0.2066, 0.8003], ["O", "4e", 0.0571, 0.0509, 0.2375], ["O", "4e", 0.1249, 0.2115, 0.0766], ["O", "4e", 0.1454, 0.5475, 0.5746], ["O", "4e", 0.15, 0.0573, 0.6503], ["O", "4e", 0.22, 0.6957, 0.1466], ["O", "4e", 0.2349, 0.7086, 0.4281], ["O", "4e", 0.2979, 0.5575, 0.9772], ["O", "4e", 0.3151, 0.0266, 0.9052], ["O", "4e", 0.3804, 0.2087, 0.4313], ["O", "4e", 0.4565, 0.0483, 0.2787], ["O", "4e", 0.4807, 0.1903, 0.7862]], "relaxed_in": "optB88-vdW", "starting_structure": "a calculated one from the Materials Project", "before_relaxation": {"space_group": "P2_1/c", "cell": {"a": 7.695, "b": 11.408, "c": 11.848, "beta": 114.31}, "sites": [["Bi", "4e", 0.093, 0.1293, 0.4224], ["Bi", "4e", 0.2611, 0.6328, 0.7582], ["Mo", "4e", 0.0477, 0.6154, 0.4189], ["Mo", "4e", 0.2594, 0.1318, 0.7952], ["Mo", "4e", 0.4239, 0.6484, 0.1069], ["O", "4e", 0.0471, 0.2075, 0.8012], ["O", "4e", 0.059, 0.0517, 0.2384], ["O", "4e", 0.1244, 0.2119, 0.0769], ["O", "4e", 0.1421, 0.5485, 0.5752], ["O", "4e", 0.1526, 0.0575, 0.6535], ["O", "4e", 0.22, 0.6961, 0.1464], ["O", "4e", 0.2328, 0.7074, 0.4279], ["O", "4e", 0.297, 0.5578, 0.9777], ["O", "4e", 0.3105, 0.0272, 0.9056], ["O", "4e", 0.3785, 0.2068, 0.4307], ["O", "4e", 0.4579, 0.0479, 0.2802], ["O", "4e", 0.4831, 0.1889, 0.7897]]}}, "notes_on_the_results": {"notes": ["Relaxed Bi₂Mo₃O₁₂: space group P2_1/c, 68 atoms in the primitive cell, 14.17 Å³ per atom, 6.19 g/cm³", "Neighbours: Bi1 and Bi2 have 8 O at 2.23 to 2.78 Å. Mo1 and Mo2 have 5 O (4 at 1.71 to 1.88 and 1 at 2.38 to 2.43 Å) [more O from 2.69 Å]. Mo3 has 5 O (4 at 1.73 to 1.90 and 1 at 2.18 Å) [distorted MoO₅ square pyramid; 1 more O at 2.60 Å]. O1, O6 and O8 have 1 Mo at 1.79 to 1.90 Å and 2 Bi at 2.32 to 2.62 Å. O2 has 1 Mo at 1.85 Å and 2 Bi at 2.30 and 2.58 Å. O3, O7 and O11 have 1 Mo at 1.73 to 1.76 Å and 1 Bi at 2.51 to 2.78 Å (Mo–O–Bi 129 to 137°). O4, O10 and O12 have 2 Mo (1 at 1.85 to 1.88 and 1 at 2.18 to 2.43 Å) and 1 Bi at 2.23 to 2.38 Å. O5 has 1 Mo at 1.78 Å and 2 Bi at 2.67 and 2.76 Å. O9 has 1 Mo at 1.71 Å. The shortest Mo–Mo distance is 3.37 Å, Bi–Mo 3.62 Å and Bi–Bi 3.86 Å.", "DFT ends in this structure from the starting structure. From a learned potential's guess it ends with 60 of the 68 atoms over 0.15 Å from their places here, by up to 0.49 Å for O, in a cell that is strained by up to 5%. That is 189 meV lower for all 68 atoms together.", "Formation energy: −1.989 eV per atom, from rhombohedral Bi (space group R-3m), bcc Mo (space group Im-3m) and O₂ molecules.", "Magnetism: no moments survive from a start with parallel spins.", "Band gap (optB88-vdW): 2.48 eV, indirect, from a point near k = (0.15, 0.06, −0.57) to Γ. The least direct gap is 2.53 eV, at a point near k = (0.05, 0.06, 0.37). Spin–orbit coupling, which is left out, may narrow this gap. In our tests on 266 insulators with bismuth, pooled over methods from PBE and r²SCAN to hybrids and G₀W₀, it took 0.45 eV off the gap in the median, and up to 1.7. Here k is in the reciprocal axes of the conventional cell."]}, "run_times": {"this_calculation": ["The learned potential PET-MAD, first guess at the structure, which DFT may not use (68 atoms): 33 s on 4 vCPUs (AMD EPYC).", "VASP, optB88-vdW single point, 4 runs (68 atoms): from 14 min (6 k-points, spin-polarised, light settings) to 27 min (24 k-points) on 32 vCPUs (AMD EPYC), summing to 83 min.", "The learned potential PET-OMat, finite-difference Hessian to precondition DFT's relaxation, 3 runs (68 atoms): 24 to 28 s each on 4 vCPUs (AMD EPYC), summing to 78 s.", "VASP, optB88-vdW relaxation, 3 runs (68 atoms): from 15 min (4 k-points, 4 steps) to 33 min (6 k-points, 5 steps) on 32 vCPUs, summing to 70 min.", "VASP, optB88-vdW single point with band energies (68 atoms, 12 k-points, bands at 75 k-points): 91 min on 32 vCPUs (AMD EPYC).", "Together these used 130 vCPU-hours."]}}